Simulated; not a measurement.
{"formula": "CaMn2(P2O7)2", "space_group": "P1", "property": "effective masses", "method": {"name": "r²SCAN+U without spin–orbit coupling or phonons, as the bare bands' conductivity masses, averaged over each edge's carriers at 300 K", "program": "The DFT code and BoltzTraP2 26.3.1"}, "notes": ["A carrier's mass is the harmonic mean over directions.", "The distance to the next band is the least at one k-point, among the states within 0.1 eV of the edge.", "The moments are held in their order, which a real crystal may have lost at 300 K. Another order, even of nearly the same energy, can halve or double a heavy mass.", "Values are capped at 50 mₑ. A heavier mass is only rough, and the interpolation's noise can make it far too light.", "These masses can depend strongly on the U, and with the same U two codes differed by a quarter in one of our tests. Real carriers in such a crystal may hop as small polarons, which are left out.", "The remaining notes are on the crystal's structure and ground state.", "In our tests on oxides, the gap in r²SCAN with a U missed measured ones by 0.5 eV on average, and was about as often too wide as too narrow.", "r²SCAN+U can choose the wrong magnetic order, or give one to a crystal that really has none."], "caution": "Some of these results are doubtful; see the notes after them.", "structure": {"cell": {"a": 5.027, "b": 6.824, "c": 8.61, "alpha": 101.14, "beta": 103.92, "gamma": 105.01}, "sites": [["Ca", "1a", -0.0138, -0.0088, -0.0262], ["Mn", "1a", 0.3555, 0.6401, 0.8815], ["Mn", "1a", 0.9422, 0.1808, 0.607], ["P", "1a", 0.4122, 0.2599, 0.3917], ["P", "1a", 0.5339, 0.1966, 0.8733], ["P", "1a", 0.7941, 0.6548, 0.6303], ["P", "1a", 0.9198, 0.6081, 0.1222], ["O", "1a", 0.023, 0.5441, 0.6818], ["O", "1a", 0.0591, 0.6481, 0.2993], ["O", "1a", 0.1161, 0.683, 0.0162], ["O", "1a", 0.228, 0.2103, 0.5034], ["O", "1a", 0.2544, 0.2142, 0.2125], ["O", "1a", 0.2792, 0.2831, 0.8303], ["O", "1a", 0.4435, 0.9946, 0.9237], ["O", "1a", 0.5803, 0.5116, 0.4573], ["O", "1a", 0.6495, 0.1546, 0.4177], ["O", "1a", 0.6294, 0.6651, 0.7592], ["O", "1a", 0.6786, 0.7111, 0.076], ["O", "1a", 0.6953, 0.1694, 0.7487], ["O", "1a", 0.7646, 0.3567, 0.0387], ["O", "1a", 0.9321, 0.8744, 0.6257]], "relaxed_in": "r²SCAN+U (U = 1.7 eV on Mn)", "starting_structure": "a calculated one from the Materials Project"}, "values": {"electron_mass_mₑ": 11, "electron_masses_by_direction_mₑ": {"at 5° from a": 3.9, "at 9° from c": 45, "normal to the ac plane": "over 50"}, "electron_density_of_states_mass_mₑ": 9.9, "effective_density_of_conduction_states_at_300_K_per_cm3": 7.8e+20, "distance_to_the_next_conduction_band_of_its_spin_eV": 0.01, "hole_mass_mₑ": 22, "hole_masses_by_direction_mₑ": {"at 21° from the normal to the bc plane": 12, "at 10° from c": 19, "normal to the ac plane": "over 50"}, "hole_density_of_states_mass_mₑ": 9.0, "effective_density_of_valence_states_at_300_K_per_cm3": 6.8e+20, "distance_to_the_next_valence_band_of_its_spin_eV": 0.04}, "ground_state": {"method": "r²SCAN+U", "program": "dft", "energy_above_hull_meV_per_atom": 86, "magnetic_order": "antiferromagnetic"}, "notes_on_the_results": {"notes": ["Electrons: 3.87 mₑ at 5° from a, 45.0 at 9° from c and over 100000 normal to the ac plane, with a harmonic mean of 10.7. Their density-of-states mass, with all bands and valleys, is 9.93 mₑ. At the edge's own wavevector, the next band of its spin lies 0.10 eV higher. Among the states within 0.1 eV of the edge, that vertical distance falls to about 0.01 eV.", "Holes: 11.7 mₑ at 21° from the normal to the bc plane, 18.8 at 10° from c and 4900 normal to the ac plane, with a harmonic mean of 21.6. Their density-of-states mass, with all bands and valleys, is 9.03 mₑ. At the edge's own wavevector, the next band of its spin lies 0.24 eV lower. Among the states within 0.1 eV of the edge, that vertical distance falls to about 0.04 eV.", "The gap of these bands, 1.66 eV, is well under HSE06's, 3.05, but HSE06 can overstate the gaps of such compounds, so either may be the nearer.", "The magnetic cell is twice as large as the crystal's primitive cell. That folds the bands, so the next band can be the same one, brought from another wavevector.", "The remaining notes are on the crystal's structure and ground state.", "Another structure of this formula, one from the Materials Project in space group P1 too but with its atoms arranged differently, lies 58 meV per atom below the crystal."], "on_the_method": {"known_error": "We have no test on magnets or on bands as narrow as its electrons' and holes', whose masses depend strongly on the functional and the U, and whose real carriers often hop as small polarons."}}, "run_times": {"this_property": ["r²SCAN+U single point with band energies, 5 runs (42 atoms, 84 k-points, spin-polarised): from 3.6 min (bands at 61 k-points) to 14 min (bands at 320 k-points) on 16 vCPUs (Intel Xeon), summing to 39 min.", "BoltzTraP2, band interpolation and Boltzmann transport (42 atoms, 14 bands, 321 irreducible k-points): 5 s on 4 vCPUs (AMD EPYC).", "Together these used 10 vCPU-hours."]}}